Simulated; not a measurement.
{"formula": "Sr2NbN3", "space_group": "C2/c", "property": "band gap", "method": {"name": "HSE06, without phonons or spin–orbit coupling, but for the values that name the coupling", "program": "dft", "known_error": "In our tests on 150 semiconductors to which it gave 1 to 4 eV, HSE06 missed the measured gap by 0.3 eV on average, and was up to about 1 eV too narrow in ionic ones."}, "notes": ["HSE06's band edges were sought on its k-mesh, at points where the ground state's bands lie at or near their edges, and where its own levels pointed to a narrower gap. So a place that symmetry doesn't fix is usually taken from those bands, and is only rough.", "Coordinates of k are in the reciprocal axes of the conventional cell."], "caution": "The crystal's structure or ground state is in some doubt; see the notes after the results.", "values": {"band_gap_eV": 3.36, "gap_type": "indirect", "valence_top_at": "zone-boundary point k = (0, 1, 0)", "conduction_bottom_at": "near k = (0.28, 0.99, 0.05)", "least_direct_gap_eV": 3.41, "least_direct_gap_at": "near k = (0, 0.86, 0)", "band_gap_with_spin_orbit_eV": 3.36}, "structure": {"cell": {"a": 6.022, "b": 11.235, "c": 12.569, "beta": 92.55}, "sites": [["Sr", "8f", 0.23, 0.1157, 0.4227], ["Sr", "8f", 0.2413, 0.2017, 0.8578], ["Nb", "8f", 0.2333, 0.4986, 0.3368], ["N", "4e", 0, 0.5875, 0.25], ["N", "4e", 0, 0.9977, 0.25], ["N", "8f", 0.1666, 0.338, 0.375], ["N", "8f", 0.2096, 0.0929, 0.0407]], "relaxed_in": "r²SCAN", "starting_structure": "a calculated one from the Materials Project"}, "ground_state": {"method": "r²SCAN", "program": "dft", "energy_above_hull_meV_per_atom": 0, "band_gap_eV": 2.7, "magnetic_order": "none"}, "notes_on_the_results": {"notes": ["At their nearest, the two edges' k-points lie 0.30 Å⁻¹ apart.", "Spin–orbit coupling doesn't change the gap in r²SCAN on this structure, and so is taken not to change HSE06's.", "The remaining notes are on the crystal's structure and ground state.", "Learned potentials relaxed some other structures of this formula and put them higher, and DFT didn't calculate them, so one may still be lower."]}, "run_times": {"this_property": ["HSE06 single point with band energies (24 atoms, 24 k-points, bands at 6 k-points): 2.5 min on 16 vCPUs (AMD EPYC).", "r²SCAN+SOC single point with band energies (24 atoms, 24 k-points, with a search for the band edges): 27 min on 16 vCPUs (Intel Xeon).", "Together these used 8.0 vCPU-hours.", "Of these, the runs added for a study of the band edges with spin–orbit coupling used 7.3 vCPU-hours."]}}